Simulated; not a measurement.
{"formula": "YbUTe4", "space_group": "Imm2", "property": "band gap", "method": {"name": "HSE06, without phonons or spin–orbit coupling", "program": "dft", "known_error": "In our tests HSE06 left no gap in two magnets that are measured to have one of about 1 eV or more."}, "notes": ["The calculation keeps the crystal's symmetry, so it could miss a gap that needs orbitals or charges to order, or atoms to pair.", "The remaining notes are on the crystal's structure and ground state.", "r²SCAN binds trivalent Yb too weakly, by about 0.6 eV for each Yb atom beyond its usual error, and divalent YbCl₂ by 0.4, in our tests against measurement. It also puts Yb's filled 4f levels too high, which narrows the gap of a compound of divalent Yb or closes it.", "A partly filled 5f shell has several states in r²SCAN, and a calculation can end in one that is up to 0.1 eV per atom above the lowest, with another gap and another ranking of the magnetic orders. In our tests, r²SCAN's volumes for metals with moments on uranium ran from 4% too small to 7% too large.", "DFT can miss strong correlation in the 5f bands of uranium, so the real states at the Fermi level may be quite different.", "r²SCAN+rVV10 can give a metal moments that are too large, or that the real one lacks, and can choose the wrong order."], "caution": "The crystal's structure or ground state is in some doubt; see the notes after the results.", "values": {"band_gap_eV": 0.0}, "structure": {"cell": {"a": 4.243, "b": 6.062, "c": 14.187}, "sites": [["Yb", "2a", 0, 0, 0], ["U", "2a", 0, 0, 0.2813], ["Te", "2b", 0, 0.5, 0.3462], ["Te", "2b", 0, 0.5, 0.9371], ["Te", "4d", 0, 0.2532, 0.6468]], "relaxed_in": "r²SCAN+rVV10", "starting_structure": "a guess, made by putting other elements into another crystal's structure, and relaxing or resizing it with learned potentials"}, "ground_state": {"method": "r²SCAN+rVV10", "program": "dft", "energy_above_hull_meV_per_atom": 28, "band_gap_eV": 0.0, "band_gap_with_spin_orbit_eV": 0.0, "magnetic_order": "antiferromagnetic"}, "notes_on_the_results": {"notes": ["The remaining notes are on the crystal's structure and ground state.", "The ground state's moments on uranium are the spins alone, without the orbital moments that spin–orbit coupling brings. The real moments on uranium, and their order, may be quite different, and in many such metals they vanish.", "In its magnetic order, a distortion shifts atoms by up to 0.01 Å, which is averaged out in the structure that is given.", "With an open 4f shell on Yb, the crystal may really have a gap: in our tests r²SCAN left none in NaYbS₂, to which HSE06 gave 2.2 eV.", "Spin–orbit coupling takes the ground state's density of states at the Fermi level from 0.88 to 1.07 per eV per atom. So large a change may come from a sharp peak, and is then unreliable."]}, "run_times": {"this_property": ["HSE06 single point with band energies, 2 runs (12 atoms, 54 k-points, bands at 11 k-points, spin-polarised): 1.8 to 2.0 h each on 32 vCPUs (Intel Xeon).", "PBEsol+U single point, 3 runs (12 atoms, 12 k-points, spin-polarised): 58 s to 2.0 min each on 4 vCPUs (Intel Xeon), summing to 4.7 min.", "PBEsol+U search for the lowest filling of the orbitals (12 atoms, 12 k-points, spin-polarised, light settings): 3.7 min on 4 vCPUs (Intel Xeon).", "Together these used 122 vCPU-hours."]}}